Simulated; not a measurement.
{"formula": "K2PtSe2", "space_group": "Immm", "property": "effective masses", "method": {"name": "r²SCAN+rVV10 without spin–orbit coupling or phonons, as the bare bands' conductivity masses, averaged over each edge's carriers at 300 K", "program": "The DFT code and BoltzTraP2 26.3.1"}, "notes": ["A carrier's mass is the harmonic mean over directions.", "The distance to the next band is the least at one k-point, among the states within 0.1 eV of the edge.", "Coordinates of k are in the reciprocal axes of the conventional cell.", "The remaining notes are on the crystal's structure and ground state.", "The gap in r²SCAN+rVV10 is typically 20 to 30% too narrow, by our tests."], "caution": "Some of these results are doubtful; see the notes after them.", "values": {"electron_mass_mₑ": 0.55, "electron_masses_by_direction_mₑ": {"along a": 0.32, "along b": 0.45, "along c": 20}, "electron_density_of_states_mass_mₑ": 2.5, "effective_density_of_conduction_states_at_300_K_per_cm3": 1e+20, "conduction_bottom_at": "near k = (0.26, 0.5, 0.01)", "distance_to_the_next_conduction_band_eV": 2.26, "hole_mass_mₑ": 1.7, "hole_masses_by_direction_mₑ": {"along a": 0.92, "along b": 1.7, "along c": 26}, "hole_density_of_states_mass_mₑ": 3.2, "effective_density_of_valence_states_at_300_K_per_cm3": 1.5e+20, "valence_top_at": "zone-boundary point k = (0, 0, 1)", "distance_to_the_next_valence_band_eV": 0.56}, "structure": {"cell": {"a": 3.749, "b": 7.329, "c": 9.604}, "sites": [["K", "4i", 0, 0, 0.3007], ["Pt", "2b", 0, 0.5, 0.5], ["Se", "4g", 0, 0.2229, 0]], "relaxed_in": "r²SCAN+rVV10", "starting_structure": "a calculated one from the Materials Project"}, "ground_state": {"method": "r²SCAN+rVV10", "program": "dft", "energy_above_hull_meV_per_atom": 0, "magnetic_order": "none"}, "notes_on_the_results": {"notes": ["The gap of these bands, 1.20 eV, is well under HSE06's with spin–orbit coupling, 2.00, so their edges may be other states than the real ones, or have other shapes.", "The remaining notes are on the crystal's structure and ground state.", "Learned potentials relaxed some other structures of this formula and put them higher, and DFT didn't calculate them, so one may still be lower."], "on_the_method": {"known_error": "These bands' gap is far from HSE06's, which our tests don't cover, and a light band's mass can then be off by a factor of two or more."}}, "run_times": {"this_property": ["r²SCAN+rVV10 single point with band energies, 2 runs (5 atoms, 72 k-points): 4 s (bands at 1 k-point) and 7 s (bands at 78 k-points) on 4 vCPUs (AMD EPYC).", "r²SCAN+rVV10 single point with band energies, 4 runs (5 atoms, 72 k-points): from 6 s to 9 s (both of those: bands at 320 k-points) on 16 vCPUs (AMD EPYC), summing to 32 s.", "BoltzTraP2, band interpolation and Boltzmann transport (5 atoms, 2 bands, 582 irreducible k-points): 6 s on 4 vCPUs (Intel Xeon).", "Together these used 9.7 vCPU-minutes."]}}